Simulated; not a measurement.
{"material": "Os on ZnO(0001)", "family": "contacts to zinc oxide and gallium oxide", "design": {"semiconductor": "ZnO", "face": "(0001)", "contact": "Os"}, "name": "Os on ZnO(0001)", "semiconductor": "ZnO", "semiconductor_face": "(0001)", "contact": "Os", "contact_structure": "hcp", "contact_space_group": "P6_3/mmc", "spin": "none, so any magnetic order is left out", "terminating_element": null, "segregated_element": null, "method": "Periodic cells of alternating semiconductor and contact, each with two interfaces and its own orientation of the contact, which takes the strain. The learned potential PET-MAD chose each cell's endings and arrangement. Our DFT code then relaxed all but the semiconductor's middle in r²SCAN (PAW, 480 eV). A barrier joins r²SCAN's Fermi level to the bulk's HSE06 band edges through the electrostatic potential in that middle, with spin–orbit coupling in the valence edge. It is the named face's, and the interface energy is the mean of that face's and the opposite one's. The interface energy is against the bulk semiconductor and the strained contact, whose strain energy is the learned potential's, at the chemical potentials given, which are in the middle of any range that is left free, and against the pure element for any added atoms. That with no reservoir has each cell at the potentials that favour it least, of those that the two crystals allow. A relaxation has settled once its forces are under 0.12 eV/Å and the next step promises under 0.03 eV, or once they are under 0.35 eV/Å and two steps have gained under 0.03 eV.", "check_against_measurements": {"summary": "This method failed its comparison with measurements on such contacts. Against published electron barriers of 28 contacts on ZnO and β-Ga₂O₃, it was 0.57 eV off (root mean square), and 0.28 eV too low on average. The difference between two contacts was 0.75 eV off, which is worse than the 0.25 eV of predicting none, as it makes barriers vary with the metal far more than measured ones do. Compounds and interface energies are unchecked. That comparison came before the search was made to favour stoichiometric faces, and a rerun of most of its cases was still worse than predicting none. The calculated gaps of ZnO and β-Ga₂O₃ are only 2.50 and 4.19 eV, against a measured 3.35 (as quoted in Allen's thesis, University of Canterbury, 2008) and 4.88 (as quoted by Mock et al., Physical Review B 96, 245205, 2017), so hole barriers are probably too low. So these values are this method's, and aren't known to be a real contact's.", "properties": {}}, "notes": ["on this polar face the barrier is rough, as the potential's slope in the semiconductor's middle is followed in a straight line to the face", "every interface is clean and at 0 K; the search lets the outer 3 to 4 Å of each crystal mix, which for a reactive metal can take up most or all of the contact, as that may be only 11 Å thick", "the search is short and can miss the lowest arrangement, and the barriers have no image lowering or band bending", "the k-mesh is shifted to leave out the zone's centre, so states at a band's very edge aren't sampled; a negative barrier means that the Fermi level lies in the band, and its size is rough", "VASP supplied the band edges' small steps from the k-mesh to the true extrema, and the spin–orbit shift", "in choosing the cells, any more or less O than a stoichiometric face has was priced at whichever end of the semiconductor's range of chemical potentials favours it least", "the search could add or remove outer atoms, so the element that meets the contact needn't be the one that usually ends this face"], "electron_barrier_eV": 0.91, "hole_barrier_eV": 1.59, "hse06_band_gap_eV": 2.5, "interface_energy_J_per_m2": 3.05, "interface_energy_with_no_reservoir_J_per_m2": 3.05, "values_are": "means over the cells", "cells_without_a_result": 0, "barrier_standard_error_eV": 0.19, "barrier_standard_error_is": "from the 0.27 eV by which such a contact's cells usually scatter", "chemical_potentials_against_the_elements_eV": {"Zn": -1.64, "O": -1.64, "Os": 0.0}, "cells": [{"contact_face": "(0001)", "contact_strains_percent": [2.5, 2.5], "area_angstrom2": 27.3, "formula": "O27Os32Zn27", "electron_barrier_eV": 1.02, "hole_barrier_eV": 1.48, "interface_energy_J_per_m2": 2.81, "rough_electron_barrier_at_the_opposite_face_eV": -0.39, "k_mesh": [6, 6, 1], "largest_force_eV_per_angstrom": 0.086, "relaxation_settled": true, "thickest_mixed_layer_angstrom": 0.0, "contact_atoms": 32, "contact_atoms_over_3.6_angstrom_from_the_semiconductors": 24, "structure_from_the_learned_potential": {"lattice_angstrom": [[0.0, 5.61, 0.0], [-4.858, -2.805, 0.0], [-0.005, 0.914, 40.974]], "species": ["Os", "Os", "Os", "Os", "Os", "Os", "Os", "Os", "O", "O", "O", "Zn", "Zn", "Zn", "O", "O", "O", "Zn", "Zn", "Zn", "O", "O", "O", "Zn", "Zn", "Zn", "O", "O", "O", "Zn", "Zn", "Zn", "O", "O", "O", "Zn", "Zn", "Zn", "O", "O", "O", "Zn", "Zn", "Zn", "O", "O", "O", "Zn", "Zn", "Zn", "O", "O", "O", "Zn", "Zn", "Zn", "O", "O", "O", "Zn", "Zn", "Zn", "Os", "Os", "Os", "Os", "Os", "Os", "Os", "Os", "Os", "Os", "Os", "Os", "Os", "Os", "Os", "Os", "Os", "Os", "Os", "Os", "Os", "Os", "Os", "Os"], "cartesian_positions_angstrom": [[-1.591, 3.795, -14.911], [-4.101, -0.461, -14.91], [-4.019, 2.297, -14.91], [-1.616, 0.942, -14.877], [-3.235, 3.746, -12.91], [-0.663, 5.233, -12.81], [-0.956, 2.427, -12.809], [-3.233, 0.774, -12.81], [-3.223, 0.101, -10.728], [-1.533, 2.744, -10.727], [-0.092, -0.042, -10.726], [-4.781, -0.97, -10.119], [-3.245, 1.949, -10.119], [-1.682, 4.625, -10.116], [-4.84, -0.942, -8.162], [-3.239, 1.889, -8.162], [-1.633, 4.665, -8.161], [-3.237, 0.015, -7.503], [-1.606, 2.796, -7.503], [-0.012, 5.604, -7.503], [-3.238, 0.004, -5.544], [-0.002, 0.0, -5.544], [-1.617, 2.805, -5.544], [0.002, 1.87, -4.895], [-1.622, 4.674, -4.895], [-3.239, 1.873, -4.895], [0.0, 1.87, -2.929], [-1.619, 4.675, -2.929], [-3.239, 1.87, -2.929], [-3.239, 0.0, -2.296], [0.0, 0.0, -2.296], [-1.619, 2.805, -2.296], [-3.239, 0.0, -0.316], [0.0, 0.0, -0.316], [-1.619, 2.805, -0.316], [0.0, 1.87, 0.316], [-1.619, 4.675, 0.316], [-3.239, 1.87, 0.316], [0.0, 1.87, 2.296], [-1.619, 4.675, 2.296], [-3.239, 1.87, 2.296], [-3.239, 0.0, 2.929], [0.0, 0.0, 2.929], [-1.619, 2.805, 2.929], [-3.236, -0.004, 4.907], [-0.007, -0.002, 4.907], [-1.62, 2.81, 4.907], [-0.002, 1.869, 5.522], [-1.621, 4.674, 5.546], [-3.241, 1.869, 5.516], [-3.241, 1.869, 7.497], [-0.002, 1.868, 7.504], [-1.621, -0.936, 7.535], [-3.255, 0.009, 8.125], [-4.845, -2.8, 8.127], [-1.625, 2.787, 8.126], [-3.265, 0.018, 10.108], [-4.832, 2.81, 10.11], [-1.631, 2.773, 10.109], [-1.625, -0.937, 10.68], [-0.006, 1.866, 10.87], [-3.243, 1.865, 10.921], [-4.083, 0.423, 13.246], [-4.063, -2.308, 13.246], [-1.576, 1.84, 13.246], [-1.617, 4.658, 13.305], [-3.239, 1.855, 15.327], [-3.253, -0.953, 15.338], [-0.801, 3.246, 15.339], [-0.806, 0.464, 15.339], [-4.048, 0.456, 17.495], [-1.624, 1.856, 17.496], [-4.048, 3.254, 17.495], [-1.621, 4.661, 17.492], [-3.241, -0.949, 19.631], [-0.809, 0.453, 19.631], [-3.242, 1.853, 19.634], [-0.814, 3.26, 19.631], [-4.056, 0.448, 21.775], [-1.621, 1.856, 21.77], [-4.044, 3.258, 21.775], [-1.624, 4.668, 21.775], [-3.242, -0.948, 23.92], [-0.802, 0.466, 23.91], [-3.236, 1.841, 23.91], [-0.829, 3.261, 23.91]]}, "structure_relaxed_in_r2scan": {"lattice_angstrom": [[0.0, 5.61, 0.0], [-4.858, -2.805, 0.0], [-0.005, 0.907, 40.918]], "species": ["Os", "Os", "Os", "Os", "Os", "Os", "Os", "Os", "O", "O", "O", "Zn", "Zn", "Zn", "O", "O", "O", "Zn", "Zn", "Zn", "O", "O", "O", "Zn", "Zn", "Zn", "O", "O", "O", "Zn", "Zn", "Zn", "O", "O", "O", "Zn", "Zn", "Zn", "O", "O", "O", "Zn", "Zn", "Zn", "O", "O", "O", "Zn", "Zn", "Zn", "O", "O", "O", "Zn", "Zn", "Zn", "O", "O", "O", "Zn", "Zn", "Zn", "Os", "Os", "Os", "Os", "Os", "Os", "Os", "Os", "Os", "Os", "Os", "Os", "Os", "Os", "Os", "Os", "Os", "Os", "Os", "Os", "Os", "Os", "Os", "Os"], "cartesian_positions_angstrom": [[-1.606, 3.801, -14.906], [-4.108, -0.462, -14.908], [-4.008, 2.306, -14.91], [-1.611, 0.943, -14.888], [-3.255, 3.758, -12.925], [-0.659, 5.232, -12.847], [-0.973, 2.429, -12.844], [-3.219, 0.77, -12.849], [-3.22, 0.082, -10.747], [-1.549, 2.75, -10.743], [-0.076, -0.039, -10.744], [-4.796, -0.962, -10.121], [-3.244, 1.928, -10.114], [-1.665, 4.634, -10.111], [-4.84, -0.943, -8.155], [-3.238, 1.884, -8.15], [-1.629, 4.664, -8.148], [-3.236, 0.011, -7.506], [-1.605, 2.794, -7.506], [-0.009, 5.604, -7.506], [-3.238, 0.003, -5.539], [-0.002, -0.001, -5.539], [-1.616, 2.803, -5.539], [0.003, 1.869, -4.898], [-1.621, 4.673, -4.899], [-3.238, 1.872, -4.899], [0.0, 1.87, -2.929], [-1.619, 4.675, -2.929], [-3.239, 1.87, -2.929], [-3.239, 0.0, -2.296], [0.0, 0.0, -2.296], [-1.619, 2.805, -2.296], [-3.239, 0.0, -0.316], [0.0, 0.0, -0.316], [-1.619, 2.805, -0.316], [0.0, 1.87, 0.316], [-1.619, 4.675, 0.316], [-3.239, 1.87, 0.316], [0.0, 1.87, 2.296], [-1.619, 4.675, 2.296], [-3.239, 1.87, 2.296], [-3.239, 0.0, 2.929], [0.0, 0.0, 2.929], [-1.619, 2.805, 2.929], [-3.235, -0.004, 4.899], [-0.008, -0.003, 4.899], [-1.62, 2.812, 4.899], [-0.002, 1.87, 5.53], [-1.621, 4.675, 5.564], [-3.24, 1.87, 5.524], [-3.242, 1.869, 7.488], [-0.004, 1.87, 7.495], [-1.624, -0.935, 7.543], [-3.263, 0.014, 8.153], [-4.84, -2.796, 8.149], [-1.626, 2.781, 8.151], [-3.274, 0.023, 10.121], [-4.826, 2.816, 10.115], [-1.629, 2.769, 10.119], [-1.623, -0.934, 10.656], [-0.006, 1.864, 10.911], [-3.242, 1.87, 10.937], [-4.078, 0.423, 13.279], [-4.066, -2.294, 13.278], [-1.567, 1.856, 13.278], [-1.618, 4.668, 13.313], [-3.241, 1.854, 15.352], [-3.235, -0.949, 15.354], [-0.813, 3.266, 15.355], [-0.82, 0.448, 15.355], [-4.047, 0.458, 17.48], [-1.628, 1.856, 17.482], [-4.049, 3.252, 17.479], [-1.624, 4.663, 17.488], [-3.248, -0.957, 19.625], [-0.813, 0.45, 19.625], [-3.246, 1.848, 19.625], [-0.817, 3.252, 19.621], [-4.059, 0.454, 21.74], [-1.62, 1.861, 21.739], [-4.044, 3.259, 21.743], [-1.622, 4.667, 21.74], [-3.247, -0.948, 23.889], [-0.802, 0.461, 23.876], [-3.233, 1.83, 23.88], [-0.838, 3.26, 23.88]]}}, {"contact_face": "(10-11)", "contact_strains_percent": [2.5, -1.4], "area_angstrom2": 54.5, "formula": "O54Os56Zn54", "electron_barrier_eV": 0.8, "hole_barrier_eV": 1.7, "interface_energy_J_per_m2": 3.3, "rough_electron_barrier_at_the_opposite_face_eV": -0.32, "k_mesh": [6, 4, 1], "largest_force_eV_per_angstrom": 0.071, "relaxation_settled": true, "thickest_mixed_layer_angstrom": 0.0, "contact_atoms": 56, "contact_atoms_over_3.6_angstrom_from_the_semiconductors": 40, "structure_from_the_learned_potential": {"lattice_angstrom": [[0.0, 5.61, 0.0], [-9.716, 0.0, 0.0], [1.334, -1.047, 38.475]], "species": ["Os", "Os", "Os", "Os", "Os", "Os", "Os", "Os", "Os", "Os", "Os", "Os", "Os", "Os", "Os", "Os", "O", "O", "O", "O", "O", "O", "Zn", "Zn", "Zn", "Zn", "Zn", "Zn", "O", "O", "O", "O", "O", "O", "Zn", "Zn", "Zn", "Zn", "Zn", "Zn", "O", "O", "O", "O", "O", "O", "Zn", "Zn", "Zn", "Zn", "Zn", "Zn", "O", "O", "O", "O", "O", "O", "Zn", "Zn", "Zn", "Zn", "Zn", "Zn", "O", "O", "O", "O", "O", "O", "Zn", "Zn", "Zn", "Zn", "Zn", "Zn", "O", "O", "O", "O", "O", "O", "Zn", "Zn", "Zn", "Zn", "Zn", "Zn", "O", "O", "O", "O", "O", "O", "Zn", "Zn", "Zn", "Zn", "Zn", "Zn", "O", "O", "O", "O", "O", "Zn", "Zn", "Zn", "Zn", "Zn", "O", "Zn", "O", "O", "O", "O", "O", "Zn", "Zn", "Zn", "O", "Zn", "Zn", "Zn", "Os", "Os", "Os", "Os", "Os", "Os", "Os", "Os", "Os", "Os", "Os", "Os", "Os", "Os", "Os", "Os", "Os", "Os", "Os", "Os", "Os", "Os", "Os", "Os", "Os", "Os", "Os", "Os", "Os", "Os", "Os", "Os", "Os", "Os", "Os", "Os", "Os", "Os", "Os", "Os"], "cartesian_positions_angstrom": [[-6.933, 2.166, -15.024], [-2.092, 3.568, -15.019], [-2.073, 0.687, -15.019], [-6.959, 4.911, -15.018], [-4.713, 0.719, -14.688], [-9.572, 2.136, -14.683], [-4.699, 3.587, -14.672], [-9.555, 4.89, -14.659], [-3.085, 2.08, -13.08], [-7.947, 0.784, -13.069], [-3.164, 4.995, -12.925], [-8.012, 3.468, -12.919], [-5.814, 5.016, -12.688], [-5.638, 2.197, -12.68], [-0.949, 3.468, -12.683], [-0.789, 0.666, -12.663], [-3.255, 5.429, -10.808], [-8.05, 2.96, -10.792], [-4.927, 2.572, -10.699], [-1.53, 2.993, -10.676], [-0.126, 0.252, -10.663], [-6.37, 5.451, -10.664], [-3.152, 1.778, -10.306], [-8.187, 4.822, -10.21], [-6.597, 1.752, -10.102], [-9.634, 2.089, -10.042], [-4.792, 4.446, -10.079], [-1.621, 4.795, -9.958], [-3.209, 1.842, -8.293], [-8.125, 4.712, -8.218], [-6.51, 1.844, -8.158], [-4.839, 4.622, -8.133], [-9.699, 1.922, -8.101], [-1.613, 4.703, -8.04], [-4.836, 2.73, -7.545], [-6.477, 5.57, -7.528], [-1.654, 2.796, -7.504], [-8.074, 2.865, -7.489], [-9.69, 0.047, -7.472], [-3.268, 0.023, -7.488], [-6.473, -0.008, -5.562], [-8.086, 2.819, -5.535], [-3.251, 0.005, -5.535], [-4.854, 2.786, -5.578], [0.006, 0.013, -5.518], [-1.632, 2.805, -5.543], [-8.092, 4.686, -4.887], [0.0, 1.89, -4.896], [-4.864, 4.653, -4.905], [-6.473, 1.859, -4.903], [-1.622, 4.68, -4.902], [-3.243, 1.87, -4.887], [-8.097, 4.675, -2.929], [0.0, 1.87, -2.929], [-4.858, 4.675, -2.929], [-6.478, 1.87, -2.929], [-1.619, 4.675, -2.929], [-3.239, 1.87, -2.929], [-6.478, 0.0, -2.296], [-8.097, 2.805, -2.296], [-3.239, 0.0, -2.296], [-4.858, 2.805, -2.296], [0.0, 0.0, -2.296], [-1.619, 2.805, -2.296], [-6.478, 0.0, -0.316], [-8.097, 2.805, -0.316], [-3.239, 0.0, -0.316], [-4.858, 2.805, -0.316], [0.0, 0.0, -0.316], [-1.619, 2.805, -0.316], [-8.097, 4.675, 0.316], [0.0, 1.87, 0.316], [-4.858, 4.675, 0.316], [-6.478, 1.87, 0.316], [-1.619, 4.675, 0.316], [-3.239, 1.87, 0.316], [-8.097, 4.675, 2.296], [0.0, 1.87, 2.296], [-4.858, 4.675, 2.296], [-6.478, 1.87, 2.296], [-1.619, 4.675, 2.296], [-3.239, 1.87, 2.296], [-6.478, 0.0, 2.929], [-8.097, 2.805, 2.929], [-3.239, 0.0, 2.929], [-4.858, 2.805, 2.929], [0.0, 0.0, 2.929], [-1.619, 2.805, 2.929], [-6.475, 0.005, 4.906], [-8.102, 2.806, 4.911], [-3.24, 0.005, 4.91], [-4.856, 2.818, 4.906], [0.002, 0.007, 4.912], [-1.613, 2.802, 4.91], [-8.094, 4.678, 5.523], [0.002, 1.87, 5.555], [-4.86, 4.682, 5.543], [-6.474, 1.876, 5.52], [-1.619, 4.673, 5.516], [-3.242, 1.877, 5.527], [-6.466, 1.887, 7.497], [-3.247, 1.886, 7.51], [-4.861, 4.699, 7.529], [-1.618, 4.663, 7.499], [-8.087, 4.679, 7.507], [-9.718, 5.577, 8.116], [-3.22, 0.014, 8.111], [-6.49, 0.031, 8.139], [-4.863, 2.822, 8.14], [-1.632, 2.806, 8.139], [-9.712, 1.862, 7.553], [-8.073, 2.815, 8.13], [-3.174, 0.02, 10.087], [-6.515, 0.082, 10.119], [-4.866, 2.881, 10.124], [-8.07, 2.816, 10.11], [-1.63, 2.763, 10.128], [-9.682, 1.789, 10.639], [-4.856, 4.818, 10.706], [-3.276, 1.866, 10.87], [-0.015, 5.516, 10.121], [-8.069, 4.681, 10.877], [-1.648, 4.594, 10.91], [-6.466, 1.96, 10.951], [-0.065, 5.317, 13.093], [-4.922, 1.059, 13.105], [-4.931, 3.842, 13.138], [-0.076, 2.532, 13.149], [-2.712, 5.272, 13.393], [-7.569, 1.103, 13.393], [-7.552, 3.89, 13.42], [-2.698, 2.481, 13.434], [-1.127, 1.074, 15.108], [-1.135, 3.928, 15.127], [-5.985, 5.294, 15.102], [-5.994, 2.458, 15.13], [-8.603, 5.29, 15.436], [-3.756, 3.893, 15.448], [-8.615, 2.483, 15.446], [-3.743, 1.084, 15.446], [-7.124, 1.079, 17.205], [-7.121, 3.885, 17.198], [-2.262, 2.493, 17.199], [-2.266, 5.299, 17.206], [-9.74, 1.086, 17.556], [-9.739, 3.896, 17.558], [-4.881, 2.481, 17.56], [-4.883, 5.29, 17.556], [-8.228, 2.486, 19.269], [-8.231, 5.294, 19.277], [-3.37, 3.891, 19.269], [-3.372, 1.084, 19.278], [-1.129, 2.486, 19.628], [-1.13, 5.294, 19.633], [-5.988, 3.889, 19.628], [-5.989, 1.081, 19.633], [-9.33, 3.884, 21.351], [-9.336, 1.084, 21.349], [-4.478, 5.294, 21.348], [-4.472, 2.496, 21.348], [-2.24, 3.893, 21.688], [-2.237, 1.085, 21.703], [-7.097, 5.293, 21.701], [-7.099, 2.484, 21.69]]}, "structure_relaxed_in_r2scan": {"lattice_angstrom": [[0.0, 5.61, 0.0], [-9.716, 0.0, 0.0], [1.337, -1.055, 38.422]], "species": ["Os", "Os", "Os", "Os", "Os", "Os", "Os", "Os", "Os", "Os", "Os", "Os", "Os", "Os", "Os", "Os", "O", "O", "O", "O", "O", "O", "Zn", "Zn", "Zn", "Zn", "Zn", "Zn", "O", "O", "O", "O", "O", "O", "Zn", "Zn", "Zn", "Zn", "Zn", "Zn", "O", "O", "O", "O", "O", "O", "Zn", "Zn", "Zn", "Zn", "Zn", "Zn", "O", "O", "O", "O", "O", "O", "Zn", "Zn", "Zn", "Zn", "Zn", "Zn", "O", "O", "O", "O", "O", "O", "Zn", "Zn", "Zn", "Zn", "Zn", "Zn", "O", "O", "O", "O", "O", "O", "Zn", "Zn", "Zn", "Zn", "Zn", "Zn", "O", "O", "O", "O", "O", "O", "Zn", "Zn", "Zn", "Zn", "Zn", "Zn", "O", "O", "O", "O", "O", "Zn", "Zn", "Zn", "Zn", "Zn", "O", "Zn", "O", "O", "O", "O", "O", "Zn", "Zn", "Zn", "O", "Zn", "Zn", "Zn", "Os", "Os", "Os", "Os", "Os", "Os", "Os", "Os", "Os", "Os", "Os", "Os", "Os", "Os", "Os", "Os", "Os", "Os", "Os", "Os", "Os", "Os", "Os", "Os", "Os", "Os", "Os", "Os", "Os", "Os", "Os", "Os", "Os", "Os", "Os", "Os", "Os", "Os", "Os", "Os"], "cartesian_positions_angstrom": [[-6.924, 2.17, -15.037], [-2.083, 3.564, -15.014], [-2.065, 0.67, -15.036], [-6.954, 4.907, -15.013], [-4.704, 0.687, -14.665], [-9.562, 2.147, -14.66], [-4.697, 3.603, -14.666], [-9.55, 4.869, -14.653], [-3.096, 2.052, -13.113], [-7.962, 0.799, -13.088], [-3.167, 4.989, -12.921], [-8.017, 3.466, -12.927], [-5.85, 5.003, -12.687], [-5.636, 2.184, -12.709], [-0.981, 3.468, -12.683], [-0.813, 0.669, -12.701], [-3.265, 5.441, -10.793], [-8.067, 2.935, -10.791], [-4.923, 2.57, -10.705], [-1.516, 3.033, -10.662], [-0.121, 0.25, -10.671], [-6.367, 5.417, -10.658], [-3.14, 1.796, -10.315], [-8.191, 4.804, -10.211], [-6.595, 1.739, -10.12], [-9.65, 2.078, -10.03], [-4.782, 4.44, -10.06], [-1.623, 4.828, -9.944], [-3.206, 1.846, -8.285], [-8.126, 4.706, -8.208], [-6.509, 1.84, -8.162], [-4.838, 4.621, -8.112], [-9.7, 1.921, -8.086], [-1.616, 4.711, -8.021], [-4.838, 2.724, -7.549], [-6.478, 5.57, -7.534], [-1.653, 2.804, -7.505], [-8.07, 2.86, -7.493], [-9.688, 0.046, -7.468], [-3.268, 0.03, -7.483], [-6.473, -0.011, -5.56], [-8.083, 2.815, -5.531], [-3.252, 0.004, -5.524], [-4.855, 2.782, -5.574], [0.008, 0.011, -5.509], [-1.631, 2.803, -5.537], [-8.089, 4.682, -4.888], [0.002, 1.889, -4.897], [-4.864, 4.65, -4.907], [-6.472, 1.855, -4.903], [-1.621, 4.679, -4.903], [-3.242, 1.87, -4.886], [-8.097, 4.675, -2.929], [0.0, 1.87, -2.929], [-4.858, 4.675, -2.929], [-6.478, 1.87, -2.929], [-1.619, 4.675, -2.929], [-3.239, 1.87, -2.929], [-6.478, 0.0, -2.296], [-8.097, 2.805, -2.296], [-3.239, 0.0, -2.296], [-4.858, 2.805, -2.296], [0.0, 0.0, -2.296], [-1.619, 2.805, -2.296], [-6.478, 0.0, -0.316], [-8.097, 2.805, -0.316], [-3.239, 0.0, -0.316], [-4.858, 2.805, -0.316], [0.0, 0.0, -0.316], [-1.619, 2.805, -0.316], [-8.097, 4.675, 0.316], [0.0, 1.87, 0.316], [-4.858, 4.675, 0.316], [-6.478, 1.87, 0.316], [-1.619, 4.675, 0.316], [-3.239, 1.87, 0.316], [-8.097, 4.675, 2.296], [0.0, 1.87, 2.296], [-4.858, 4.675, 2.296], [-6.478, 1.87, 2.296], [-1.619, 4.675, 2.296], [-3.239, 1.87, 2.296], [-6.478, 0.0, 2.929], [-8.097, 2.805, 2.929], [-3.239, 0.0, 2.929], [-4.858, 2.805, 2.929], [0.0, 0.0, 2.929], [-1.619, 2.805, 2.929], [-6.472, 0.008, 4.901], [-8.1, 2.806, 4.904], [-3.238, 0.008, 4.906], [-4.853, 2.819, 4.9], [0.003, 0.009, 4.906], [-1.613, 2.801, 4.906], [-8.09, 4.679, 5.528], [0.004, 1.874, 5.564], [-4.857, 4.684, 5.551], [-6.471, 1.881, 5.529], [-1.618, 4.674, 5.523], [-3.241, 1.88, 5.542], [-6.459, 1.903, 7.497], [-3.249, 1.899, 7.517], [-4.857, 4.708, 7.526], [-1.614, 4.67, 7.497], [-8.082, 4.688, 7.5], [-9.711, 5.586, 8.124], [-3.216, 0.022, 8.128], [-6.484, 0.044, 8.15], [-4.863, 2.839, 8.177], [-1.63, 2.814, 8.164], [-9.707, 1.875, 7.552], [-8.064, 2.826, 8.156], [-3.171, 0.039, 10.091], [-6.511, 0.099, 10.112], [-4.864, 2.908, 10.156], [-8.052, 2.832, 10.126], [-1.628, 2.783, 10.147], [-9.676, 1.817, 10.649], [-4.858, 4.846, 10.739], [-3.261, 1.882, 10.878], [0.002, 5.542, 10.108], [-8.062, 4.707, 10.882], [-1.629, 4.637, 10.905], [-6.455, 1.967, 10.977], [-0.044, 5.309, 13.09], [-4.888, 1.042, 13.096], [-4.9, 3.823, 13.157], [-0.046, 2.509, 13.184], [-2.714, 5.246, 13.387], [-7.58, 1.091, 13.381], [-7.568, 3.887, 13.419], [-2.698, 2.455, 13.446], [-1.155, 1.056, 15.078], [-1.172, 3.921, 15.092], [-6.011, 5.275, 15.054], [-6.032, 2.434, 15.086], [-8.618, 5.283, 15.442], [-3.778, 3.874, 15.464], [-8.634, 2.468, 15.474], [-3.762, 1.062, 15.454], [-7.135, 1.064, 17.182], [-7.125, 3.871, 17.168], [-2.265, 2.474, 17.17], [-2.277, 5.283, 17.186], [-9.747, 1.063, 17.532], [-9.747, 3.887, 17.532], [-4.889, 2.462, 17.531], [-4.892, 5.28, 17.529], [-8.231, 2.467, 19.227], [-8.232, 5.282, 19.234], [-3.374, 3.88, 19.228], [-3.376, 1.067, 19.236], [-1.142, 2.475, 19.602], [-1.138, 5.28, 19.62], [-6.0, 3.873, 19.601], [-5.997, 1.068, 19.618], [-9.326, 3.867, 21.31], [-9.336, 1.073, 21.307], [-4.478, 5.277, 21.305], [-4.47, 2.479, 21.307], [-2.243, 3.871, 21.644], [-2.236, 1.071, 21.675], [-7.095, 5.279, 21.673], [-7.098, 2.477, 21.649]]}}], "run_times": ["structure search with the learned potential PET-MAD, 2 runs (86 to 164 atoms): 351 to 475 s each on 16 vCPUs (Intel Xeon).", "r²SCAN relaxation in our DFT code, 2 runs (86 to 164 atoms): 86 to 159 s each on 16 vCPUs (AMD EPYC).", "r²SCAN single point in our DFT code (86 atoms): 431 s on 16 vCPUs (Intel Xeon).", "r²SCAN single point in our DFT code (164 atoms): 290 s on 16 vCPUs (AMD EPYC)."]}